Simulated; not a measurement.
{"formula": "K2ReOCl5", "space_group": "Pnma", "property": "surface energy and band edges", "of": {"face": "(1 0 0)", "termination": "half a plane of Cl, with Cl at 0.30 Å beneath it as cut"}, "method": {"name": "r²SCAN+rVV10 on a slab, with HSE06 for the band edges that are marked so", "program": "dft", "known_error": "In our tests on ten faces, ionisation energies were on average 0.4 eV off in HSE06 and 0.8 in r²SCAN, and up to 1.1 and 1.7 too low (MgO), and seven faces' affinities 0.3 and 0.4 eV off on average, and up to 0.9 and 1.2; the surface energy is untested."}, "notes": ["The band edges are the crystal's own, and leave out the face's states in the gap.", "The cut leaves half of one plane on each side, and a face that ends in a whole plane can have very different values.", "The cut breaks 18.2 K–Cl (3.23 to 3.47 Å) bonds per nm², for the two new faces together.", "The slab is bare and stoichiometric. A learned potential (PET-OMat) chose its cut and starting positions, from which r²SCAN+rVV10 relaxed it, with its middle held. A reconstruction may have been missed.", "The values leave out spin–orbit coupling."], "caution": "The crystal's structure or ground state is in some doubt; see the notes after the results.", "values": {"surface_energy_J_per_m2": 0.25, "ionisation_energy_eV": 5.6, "electron_affinity_eV": 4.57, "ionisation_energy_hse06_eV": 6.38, "electron_affinity_hse06_eV": 4.12, "gap_at_face_eV": 0.9, "filled_surface_states_above_valence_top_eV": 0.13, "tensile_surface_stress_averaged_over_directions_N_per_m": 0.0, "outer_atoms_move_out_from_slab_middle_A": {"Cl": -0.11}}, "structure": {"cell": {"a": 12.973, "b": 9.917, "c": 6.657}, "sites": [["K", "8d", 0.1397, 0.0012, 0.1753], ["Re", "4c", 0.4042, 0.25, 0.1675], ["O", "4c", 0.0041, 0.25, 0.489], ["Cl", "4c", 0.2506, 0.25, 0.4004], ["Cl", "4c", 0.2739, 0.25, 0.9175], ["Cl", "4c", 0.4992, 0.25, 0.4743], ["Cl", "8d", 0.1087, 0.5107, 0.6871]], "relaxed_in": "r²SCAN+rVV10", "starting_structure": "a calculated one from the Materials Project", "slab": {"atoms": 72, "thickness_A": 25.9, "surface_cell": {"a": 6.66, "b": 9.92, "gamma": 90.0}}}, "ground_state": {"method": "r²SCAN+rVV10", "program": "dft", "energy_above_hull_meV_per_atom": 28, "magnetic_order": "none"}, "notes_on_the_results": {"notes": ["Another cut of this face gives 0.21 J/m².", "The remaining notes are on the crystal's structure and ground state.", "At its size, the gap in r²SCAN+rVV10 is typically 20 to 40% too narrow, by our tests, and can be under half the real one."]}, "run_times": {"this_property": ["The learned potential PET-OMat, first guess at the structure, which DFT may not use (36 atoms): 10 s on 4 vCPUs (AMD EPYC).", "The learned potential PET-OMat, screening and relaxations of candidate slabs, 4 runs: from 2.0 min (at most 128 atoms, 1 face) to 12 min (at most 128 atoms, 12 faces) on 16 vCPUs (AMD EPYC), summing to 23 min.", "r²SCAN+rVV10 relaxation in a fixed cell, 8 runs (cell with vacuum): from 23 s (36 atoms, 6 k-points, 7 steps) to 2.9 min (108 atoms, 6 k-points, 6 steps) on 16 vCPUs, summing to 12 min.", "r²SCAN+rVV10 single point, 15 runs: from 9 s (36 atoms, 20 k-points) to 99 s (108 atoms, 9 k-points, cell with vacuum) on 16 vCPUs, summing to 10 min.", "r²SCAN+rVV10 single point with band energies, 6 runs: from 13 s (36 atoms, 24 k-points, bands at 1 k-point) to 6.6 min (108 atoms, 4 k-points, bands at 12 k-points, cell with vacuum) on 16 vCPUs, summing to 12 min.", "HSE06 single point (36 atoms, 12 k-points): 15 s on 32 vCPUs (AMD EPYC).", "HSE06 single point, 4 runs (cell with vacuum): from 59 s (36 atoms, 6 k-points) to 3.9 min (72 atoms, 4 k-points) on 16 vCPUs, summing to 8.6 min.", "Together these used 18 vCPU-hours.", "These runs were for 4 cuts of its faces together."]}}